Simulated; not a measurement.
{"formula": "CeNi2Sn2", "space_group": "I4/mmm", "property": "relaxed structure and formation energy", "method": {"name": "r²SCAN", "program": "dft", "known_error": "On alloys and other crystals with few anions or none in our tests, it missed measured formation enthalpies by 0.05 eV per atom and volumes by 1.5% on average. Its competing phases and elements may have used any of our builds. Put on one zero, their energies agreed within 0.13 meV per atom in nine of ten, but about one magnetic run in fifty ended in another state."}, "notes": ["A learned potential took the relaxation's first steps, and DFT finished it. No distortion of lower symmetry was looked for, except any that an order of spins or orbitals brings, so the crystal may be unstable against one.", "The values with spin–orbit coupling rest on a further run, with no atom moved and the spins started along c. All the others leave it out.", "The hull is built from a list of measured and predicted phases of these elements, in the same method. Most of those were relaxed by a learned potential and then loosely by DFT, which in a few left the potential's cell as it was.", "In our tests the cohesive energies of 22 transition metals missed by 0.4 eV per atom on average, and a compound carries its elements' errors in proportion.", "The states at the Fermi level are averaged over about 0.1 eV.", "The formation energy is relative to fcc Ce, ferromagnetic fcc Ni and grey Sn.", "A real form can lie above another if it is made at high pressure or temperature. DFT can also misrank two forms, as r²SCAN puts rutile above anatase, and hcp Co above bcc.", "r²SCAN leaves the 4f electron of trivalent Ce at the Fermi level, which can make an insulator a metal. A partly filled 4f shell has several states in r²SCAN, and a calculation can end in one that is up to 0.1 eV per atom above the lowest. r²SCAN puts grey tin, the reference for Sn, about 0.1 eV per atom too far below white tin, the metal (against the real difference in Mehl et al., arXiv:2010.07168). So a metal's formation energy can be about 0.1 eV too high for each Sn atom, as our fit to measured intermetallics also finds, with a wide scatter. That changes its energy above the hull only where elemental Sn is a competing phase.", "r²SCAN can give a metal moments that are too large, or that the real one lacks, and can choose the wrong order.", "The moment on Ce is the spin alone, without the orbital moment, which opposes the spin and is usually larger."], "caution": "Some of these results are doubtful; see the notes after them.", "values": {"formation_energy_eV_per_atom": -0.476, "energy_above_hull_meV_per_atom": 64, "cohesive_energy_eV_per_atom": 4.44, "band_gap_eV": 0.0, "states_at_fermi_level_per_eV_per_atom": 0.79, "unenhanced_sommerfeld_coefficient_mJ_per_K2_per_mol_of_atoms": 1.86, "density_g_per_cm3": 8.05, "volume_Å3_per_atom": 20.43, "magnetic_order": "antiferromagnetic", "kind_of_order_is_decided_in_this_method": true, "net_moment_μB_per_formula_unit": 0.0, "formation_energy_with_spin_orbit_eV_per_atom": -0.476, "band_gap_with_spin_orbit_eV": 0.0, "states_at_fermi_level_with_spin_orbit_per_eV_per_atom": 0.8, "dimensions_of_bonding": 3, "is_polar": false, "nearest_neighbours_Å": {"Ni–Sn": 2.5, "Ce–Ni": 3.41}, "neighbours": {"Ce": "8 Ni at 3.41 Å and 8 Sn at 3.45 Å [2 more Sn at 3.74 Å]", "Ni": "4 Sn at 2.50 Å, 4 Ni at 3.14 Å and 4 Ce at 3.41 Å", "Sn": "4 Ni at 2.50 Å, 1 Sn at 2.87 Å and 4 Ce at 3.45 Å [1 more Ce at 3.74 Å]"}, "lowest_mixture_of_other_formulas": [{"formula": "CeNiSn2", "space_group": "Cmcm", "share_of_atoms": 0.654, "formation_energy_eV_per_atom": -0.63, "structure_is_from": "the Materials Project"}, {"formula": "CeNi5Sn", "space_group": "P6_3/mmc", "share_of_atoms": 0.255, "formation_energy_eV_per_atom": -0.339, "structure_is_from": "the Materials Project"}, {"formula": "Ni3Sn2", "space_group": "Pnma", "share_of_atoms": 0.091, "formation_energy_eV_per_atom": -0.215, "structure_is_from": "the Materials Project"}], "energy_above_that_mixture_meV_per_atom": 42}, "measured": ["Measured on CeNi2Sn2 (CaBe2Ge2 type, P4/nmm): Sommerfeld coefficient 50 mJ/(K²·mol of atoms) (heat capacity).", "Measured on CeNi2Sn2 (CaBe2Ge2 type, P4/nmm): band gap 0 eV (a metal, no gap).", "Measured: volume 19.95 Å³/atom (diffraction)."], "structure": {"cell": {"a": 4.441, "c": 10.359}, "sites": [["Ce", "2a", 0, 0, 0], ["Ni", "4d", 0, 0.5, 0.25], ["Sn", "4e", 0, 0, 0.3613]], "relaxed_in": "r²SCAN", "before_relaxation": {"source": "a calculated one from the Materials Project", "space_group": "I4/mmm", "cell": {"a": 4.43, "c": 10.405}, "sites": [["Ce", "2a", 0, 0, 0], ["Ni", "4d", 0, 0.5, 0.25], ["Sn", "4e", 0, 0, 0.3638]]}}, "notes_on_the_results": {"notes": ["The crystal lies 64 meV per atom above another structure of this formula, one from OQMD in space group P2_1/m. That structure has a formation energy of −0.540 eV per atom and 19.9 Å³ per atom, and is listed with 10 atoms in its primitive cell. On its own mesh of k-points, that structure's gap is zero in r²SCAN.", "The relaxed crystal is itself among the listed phases, one from the Materials Project, and the Materials Project or the COD lists a sample in its space group."]}, "run_times": {"relaxation_and_ground_state": ["r²SCAN single point, 5 runs (spin-polarised): from 19 s (5 atoms, 75 k-points) to 2.0 min (5 atoms, 864 k-points) on 4 vCPUs (AMD EPYC), summing to 4.5 min.", "r²SCAN single point, 3 runs (10 atoms, spin-polarised): from 38 s (432 k-points) to 65 s (256 k-points, light settings) on 16 vCPUs (AMD EPYC), summing to 2.6 min.", "r²SCAN relaxation (5 atoms, 400 k-points, spin-polarised, 5 steps): 2.2 min on 4 vCPUs (AMD EPYC).", "r²SCAN relaxation (5 atoms, 864 k-points, spin-polarised, 5 steps): 62 s on 16 vCPUs (AMD EPYC).", "r²SCAN single point (5 atoms, 512 k-points, light settings): 8 s on 4 vCPUs (AMD EPYC).", "r²SCAN single point (20 atoms, 144 k-points, spin-polarised, light settings): 51 s on 16 vCPUs (AMD EPYC).", "r²SCAN single point with band energies (10 atoms, 432 k-points, bands at 121 k-points, spin-polarised): 32 s on 16 vCPUs (AMD EPYC).", "r²SCAN single point with density of states (10 atoms, 147 k-points, 1,176-point k-mesh for the density of states, spin-polarised): 20 s on 16 vCPUs (AMD EPYC).", "r²SCAN+SOC single point with density of states (10 atoms, 147 k-points, 1,176-point k-mesh for the density of states): 6.3 min on 16 vCPUs (AMD EPYC).", "Together these used 3.6 vCPU-hours."]}}